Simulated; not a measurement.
{"formula": "Li2Mg3Pt2Ga", "space_group": "P-4m2", "property": "orbital make-up of the electronic states", "method": {"name": "r²SCAN, with Löwdin's projections of the states", "program": "our DFT code", "known_error": "In our tests on 61 crystals, our DFT code and VASP agreed within 0.05 eV on a centre and 1 point on a share nine times in ten, but another choice of orbitals often changes a share by 10 to 60% of itself, and typically moves a centre by 0.1 eV, or by 0.3 for an early metal's d and 0.7 for a metal's p."}, "notes": ["Our DFT code projects the states on free atoms' orbitals, made orthogonal by Löwdin's method, and our own script averages over energy, so counts and shares are approximate.", "A shell's centre is the mean energy of the middle 80% of its filled states, over all its element's atoms, and its marks are the means around their 10% and 90% points. Its count includes its share of the bonds, so a formally empty shell has one too.", "Energies are from the Fermi level, and states are counted down to −12 eV, or −17 for Ga 4s and Ga 4p. A shell may have gaps between its marks, so its centre is a mean and needn't be a level. Weight in a distant band can pull a mark far out, and the centre too.", "Densities of states are of both spins, and are converged to about 5%, except beside narrow peaks and in dips. Those at the Fermi level are averaged over about 0.1 eV, so beside a steep edge they take in its tail.", "These states are calculated without spin–orbit coupling, which would split Pt 5d."], "caution": "Some of these results are doubtful; see the notes after them.", "values": {"filled_shells": {"Pt 5d": {"electrons_per_atom": 9.4, "centre_eV": -3.48, "lower_mark_eV": -4.4, "upper_mark_eV": -2.5}, "Ga 4s": {"electrons_per_atom": 1.4, "centre_eV": -6.72, "lower_mark_eV": -8.6, "upper_mark_eV": -1.8}, "Ga 4p": {"electrons_per_atom": 3.0, "centre_eV": -3.09, "lower_mark_eV": -5.8, "upper_mark_eV": -0.4}}, "states_at_the_fermi_level_per_eV_per_atom": 0.32, "mean_states_per_eV_per_atom_in_ranges_from_the_fermi_level": {"−1.5 to 0 eV": 0.29, "−0.3 to 0 eV": 0.32, "0 to 0.3 eV": 0.31, "0 to 1.5 eV": 0.27}, "shares_at_the_fermi_level_percent": {"Ga 4p": 28, "Pt 5d": 16, "Ga 4s": 3, "the rest": 53}, "states_at_the_fermi_level_per_eV_per_atom_of_its_element": {"Pt 5d": 0.21, "Ga 4s": 0.066, "Ga 4p": 0.73}}, "structure": {"cell": {"a": 4.442, "c": 6.305}, "sites": [["Li", "2g", 0, 0.5, 0.2638], ["Mg", "1a", 0, 0, 0], ["Mg", "1b", 0.5, 0.5, 0], ["Mg", "1c", 0.5, 0.5, 0.5], ["Pt", "2g", 0, 0.5, 0.7371], ["Ga", "1d", 0, 0, 0.5]], "relaxed_in": "r²SCAN", "starting_structure": "a calculated one from the Open Quantum Materials Database"}, "ground_state": {"method": "r²SCAN", "program": "our DFT code", "energy_above_hull_meV_per_atom": 0, "magnetic_order": "none"}, "notes_on_the_results": {"notes": ["Within 1.5 eV of the Fermi level the density of states, per eV and atom and averaged over about 0.1 eV, is highest (0.37) at −0.35 eV. Within 1.5 eV of the Fermi level it is lowest (0.21) at the upper end of that range.", "The rest of the states lies in shells that aren't named, such as most elements' outer s, or in no orbital, as between the atoms. At the Fermi level it is so large that the named shells are a poor description. Most metals' empty p shells aren't projected on, so their neighbours' counts and shares take in part of that weight."]}, "run_times": {"this_property": ["Our DFT code, r²SCAN single point with density of states (8 atoms, 384 k-points, 2,475-point k-mesh for the density of states): 25 s on 16 vCPUs (Intel Xeon)."]}}